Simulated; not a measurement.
{"formula": "SrCa2MgAg4", "space_group": "R-3m", "property": "optical response and colour of a metal", "method": {"name": "r²SCAN", "program": "dft", "known_error": "In our tests on 21 metals, its reflectance near 633 nm missed the measured one by 4 percentage points in the median, but by 19 to 28 in copper, TiN and AuAl₂, and in an earlier test by 38 in VN."}, "notes": ["The spectrum is that of independent particles, without local fields or spin–orbit coupling. The free electrons' damping isn't calculated, but taken as 0.1 eV. The transitions between bands are smeared by 0.1 eV, and their lifetimes, which would smooth peaks and dips, are left out.", "A reflectance is a flat surface's at normal incidence, and the colour is that of its mirror reflection in daylight. They and ε are means over polarisations. The film is free-standing and has that mean ε, and the sunlight is AM1.5G. The sphere is far smaller than the wavelength, and a value for a range is a mean over photon energy. The dip is the lowest clear local minimum from 390 to 750 nm, and its place is only rough.", "r²SCAN puts the filled d bands of Ag too high, so any transitions from them begin too low, in a true metal by some tenths of an eV.", "The lowest plasmon is taken as the first energy at which ε₁ rises through zero with an ε₂ under 2, or under 5 if that zero is sharp. The strongest peak of energy loss can lie far higher."], "values": {"unscreened_plasma_energy_of_free_electrons_eV": 4.32, "least_unscreened_plasma_energy_over_polarisations_eV": 4.15, "polarisation_of_plasmon_and_onset": "none, as they are those of the mean ε", "lowest_plasmon_eV": 7.55, "interband_onset_eV": null, "reflectance_percent": {"450 nm": 73, "550 nm": 71, "633 nm": 71, "650 nm": 72}, "permittivity_at_633_nm": {"ε1": -12, "ε2": 10}, "dip_in_reflectance": {"wavelength_nm": 610, "reflectance_percent": 71}, "interband_ε2": {"0.5 eV": 92, "0.75 eV": 57, "1 eV": 35, "1.25 eV": 22, "1.5 eV": 16, "2 eV": 10, "3 eV": 2.7, "5 eV": 3.2}, "plasmonic_quality_−ε1/ε2_at_633_nm": 1.1, "colour_CIELAB": {"L*": 88, "a*": 0, "b*": -1, "C*": 1}, "sunlight_absorbed_by_an_opaque_piece_percent": 26, "daylight_through_a_10_nm_film_percent": 39, "width_of_hyperbolic_range_eV": 0.0, "absorption_of_a_small_sphere_in_water_um2_per_um3": {"400 to 700 nm": 37, "700 to 1350 nm": 4.2}, "mean_interband_ε2_from_800_to_2500_nm": 40}, "structure": {"cell": {"a": 5.141, "c": 26.159}, "sites": [["Sr", "3a", 0, 0, 0], ["Ca", "6c", 0, 0, 0.2414], ["Mg", "3b", 0, 0, 0.5], ["Ag", "6c", 0, 0, 0.1265], ["Ag", "6c", 0, 0, 0.3934]], "relaxed_in": "r²SCAN", "starting_structure": "a calculated one from the Alexandria database"}, "ground_state": {"method": "r²SCAN", "program": "dft", "energy_above_hull_meV_per_atom": 69, "magnetic_order": "none"}, "notes_on_the_results": {"notes": ["The free electrons' plasma energy is 4.32 eV (4.4 across c and 4.1 along c). The mean ε₁ first rises through zero at 4.44 eV, but with an ε₂ of 2.5 that is too damped to count as a plasmon. With such a loss a zero counts only if its width is under a fifth of its energy, and this one's width is 1.72 eV. The lowest zero that is sharp, or has little loss, is the plasmon at 7.55 eV. By axis, the lowest plasmons are: 7.85 eV (a zero at 4.32 eV is too damped) across c and 6.75 eV (a zero at 4.99 eV is too damped) along c.", "Up to 8 eV, the mean ε₂ of the transitions between bands has a local peak of 3.4 at 5.4 eV. It is already over 1 at 0.3 eV, the lowest energy that is looked at, so no onset is given. A clear window, in which it stays under 1 just above the plasmon, is looked for only where the plasmon lies under 5 eV.", "At 633 nm, depending on the polarisation, it reflects 70% across c and 73% along c, a contrast of 3 points.", "Between 0.5 and 5 eV, a small sphere of it in water absorbs with its most prominent peak at 3.24 eV, where its cross-section for each volume is 142 μm² per μm³ and ε is −3.8 + 1.9i for the polarisation that absorbs most. The sphere's plasmon needs ε₁ near −3.5 and a small ε₂.", "From 4.33 eV to 4.98 eV, ε₁ is negative for one polarisation and positive for another, and that is the widest of several such stretches. But to count as hyperbolic it has to be larger in size than ε₂ in both, and no such range is 0.05 eV wide. Within that stretch it comes nearest at 4.56 eV, where ε is 0.78 + 3.0i across c and −0.74 + 2.3i along c."]}, "run_times": {"this_property": ["r²SCAN single point with independent-particle optics (8 atoms, 338 k-points, 169-point k-mesh for the optics, 131 bands, k·p interpolation between the k-points): 2.0 min on 4 vCPUs (Intel Xeon)."]}}